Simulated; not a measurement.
{"material": "amorphous SiO₂/largely crystalline HfO₂ with an oxide layer of 75% Ca and 25% V", "family": "dipole layers between amorphous silica and largely crystalline hafnia", "design": {"dopant": "Ca", "codopant": "V", "share": 25}, "added_cations_1e14_per_cm2": {"Ca": 5.44, "V": 1.81}, "method": "Learned potentials made this structure. NEP89 quenched the two films, and PET-MAD relaxed them, and then, with every mass set to 25 u, melted the middle of the stack at 5000 K, held it at 3200 K for 4.5 ps, cooled it to 1400 K in 9 ps and then to 100 K, and relaxed it. r²SCAN at 500 eV (PAW, Γ point, dipole correction) then relaxed it for up to 12 steps, towards 0.12 eV/Å. Atoms tagged 0 stayed where the potentials put them, and those tagged 2 moved as one body. The undoped stacks' and crystalline oxides' values were calculated beforehand in the DFT code, with the same PAW files. A threshold shift is the vacuum step of a blank, which is the same stack with a layer of HfO₂, less this stack's.", "check_against_measurements": "This method missed its check: for six elements, differences between mean shifts were 0.32 V off, where 0.25 was allowed and predicting no change gives 0.44. That supports a large change's direction, and not its size. The other quantities are unchecked. No measured shift was compared for Ca. No measured shift was compared for V.", "limits": "There is no silicon channel, gate metal or fixed charge, and the layer was put at the interface by hand. The potentials have no explicit long-range electrostatics. PET-MAD's energies favour large dipoles more than r²SCAN's do, so it probably exaggerates differences between layers. The slab's free faces can set its gap. The melt's height is fixed by an assumed volume for each oxide, which the added thickness mostly repeats.", "note": "This is one small glass. Its step scatters from glass to glass by 0.6 to 1.2 V, depending on the layer, so only the mean of many is a prediction. A state's shares are as the DFT code divides it among the atoms, and another division would give other shares.", "zero_of_the_shifts": "The blank only adds HfO₂ to HfO₂, which should shift nothing, yet its vacuum step lies 0.26 ± 0.05 V from that of the stack with no layer, for an unknown cause. So the zero of these shifts is unsure by about that much, and those from the blank were mostly more negative than the measured ones.", "threshold_shift_of_all_cells_V": {"mean": -0.585, "standard_error": 0.078, "cells": 127, "mean_from_the_stack_with_no_layer": -0.326}, "r2SCAN": {"vacuum_step_hafnia_less_silica_eV": -2.169, "slab_gap_eV": 1.457, "highest_filled_state_shares": {"Si": 0.04, "O": 0.94, "Hf": 0.0, "Ca": 0.02, "V": 0.0}, "lowest_empty_state_shares": {"Si": 0.0, "O": 0.27, "Hf": 0.04, "Ca": 0.0, "V": 0.68}, "threshold_shift_V": 0.689, "largest_force_left_eV_per_angstrom": 0.119, "dopants": {"Ca": {"effective_coordination_number": 4.73, "oxygen_bond_angstrom": 2.308, "share_of_its_oxygens_on_Si": 0.64, "share_of_its_oxygens_on_Hf": 0.32}, "V": {"effective_coordination_number": 3.69, "oxygen_bond_angstrom": 1.713, "share_of_its_oxygens_on_Si": 0.0, "share_of_its_oxygens_on_Hf": 0.62}}, "Si_O_Si_bridges": 42, "oxygens_on_one_Si": 12, "O_O_bonds": 0}, "structure_from_the_learned_potentials": {"cell_angstrom": [10.5, 10.5, 29.0], "elements": "Si O Si O O O O O O Si O O Si O O O Si O O O Si O O O Si O O O O O Si O Si Si Si Si Si Si O O O O O Si Si O O O Si O O Si O Si Si O O Si O Si O O O O Si O O O O O Si O O Hf O O O O O O O O Hf Hf O Hf O O Hf O O O O O O O O O Hf Hf Hf Hf Hf Hf Hf O Hf O O O O O Hf Hf Hf Hf O O O Hf O O O Hf O O O Hf O O O O O Hf Hf O O O O Hf O Hf O O Ca O V O O Ca O O V Ca O O O Ca Ca O O Ca O", "tags": "0010100110000100011111110000010100001110001101101101011001100100011011102112212211121121212121122212121112211112112122112222112222121221121212211111111111111111111", "positions_angstrom": [[4.132, 8.754, 5.906], [2.688, 8.373, 5.204], [8.931, 6.385, 16.663], [7.721, 10.191, 6.267], [8.262, 6.962, 18.139], [3.812, 10.216, 6.513], [1.936, 1.716, 6.024], [4.112, 2.674, 10.245], [2.3, 8.92, 12.066], [5.612, 3.394, 6.617], [0.353, 2.418, 8.114], [10.269, 0.332, 6.62], [8.254, 7.881, 8.441], [6.636, 1.832, 10.224], [8.756, 3.938, 7.876], [3.432, 5.638, 8.324], [9.342, 2.672, 8.707], [3.593, 0.034, 10.44], [1.305, 6.475, 12.413], [8.911, 8.027, 12.322], [3.539, 9.047, 11.001], [6.045, 4.338, 10.722], [10.458, 5.954, 17.134], [1.379, 6.198, 9.826], [0.407, 1.832, 6.575], [3.043, 1.366, 8.293], [9.001, 9.326, 8.424], [4.945, 4.82, 6.194], [0.233, 7.231, 5.525], [3.313, 7.104, 13.944], [9.237, 6.753, 5.964], [3.398, 7.91, 9.864], [8.638, 3.799, 6.249], [2.546, 6.866, 8.949], [3.883, 5.871, 6.769], [1.753, 7.31, 6.051], [0.738, 5.633, 11.19], [5.813, 9.617, 12.935], [5.138, 0.194, 13.899], [9.83, 2.774, 5.748], [2.514, 5.866, 5.874], [5.71, 3.415, 8.222], [1.081, 4.082, 11.436], [8.153, 9.089, 13.267], [7.04, 8.724, 6.048], [9.601, 2.792, 10.285], [8.851, 7.612, 15.676], [8.46, 1.379, 8.229], [5.679, 3.01, 9.827], [1.252, 0.418, 15.575], [4.424, 7.41, 6.794], [8.419, 6.801, 11.36], [5.634, 8.903, 5.243], [6.581, 4.543, 12.244], [0.49, 2.599, 11.223], [9.16, 6.843, 7.587], [8.917, 5.226, 5.536], [3.112, 1.485, 9.881], [7.94, 7.4, 9.932], [3.354, 1.25, 6.725], [6.888, 8.104, 7.569], [9.636, 5.79, 11.088], [7.098, 3.296, 5.952], [4.581, 2.198, 6.213], [8.854, 0.055, 7.379], [7.224, 10.089, 12.241], [4.884, 8.821, 11.898], [1.863, 7.658, 7.671], [7.629, 3.462, 12.847], [7.232, 6.08, 12.164], [2.038, 7.696, 13.181], [8.114, 7.74, 5.301], [9.13, 1.546, 23.742], [6.729, 8.548, 18.533], [7.802, 5.211, 16.413], [6.321, 1.544, 23.792], [9.131, 5.049, 23.74], [1.186, 8.596, 16.998], [1.391, 3.295, 21.98], [3.887, 8.545, 23.743], [3.953, 2.222, 15.737], [7.961, 3.218, 18.212], [1.482, 4.971, 18.354], [10.426, 10.293, 23.369], [0.06, 1.594, 20.148], [4.252, 3.294, 19.731], [3.882, 1.551, 23.738], [5.451, 3.372, 17.95], [7.759, 1.546, 22.269], [1.059, 8.353, 14.254], [3.922, 6.794, 21.783], [5.51, 4.656, 13.433], [9.137, 8.547, 23.743], [7.981, 5.045, 20.044], [2.878, 8.57, 20.097], [3.878, 5.049, 23.744], [6.32, 5.044, 23.793], [3.916, 3.302, 21.783], [4.928, 0.49, 15.869], [5.176, 6.795, 23.369], [6.744, 5.02, 18.363], [2.51, 5.047, 22.267], [9.359, 3.312, 19.675], [9.508, 6.925, 19.786], [4.031, 6.817, 19.579], [6.642, 3.296, 21.979], [10.428, 6.796, 23.364], [0.046, 5.18, 19.788], [0.005, 8.554, 19.69], [2.8, 1.529, 20.172], [0.138, 0.262, 18.016], [9.168, 3.294, 21.785], [1.389, 1.64, 18.655], [6.835, 1.501, 18.314], [7.758, 5.046, 22.269], [4.045, 10.219, 19.647], [9.17, 10.294, 21.785], [1.072, 5.046, 23.79], [3.587, 9.371, 15.836], [9.485, 10.302, 19.658], [1.071, 1.544, 23.796], [6.328, 8.547, 23.794], [6.645, 10.295, 21.977], [5.171, 3.296, 23.367], [9.096, 10.059, 14.073], [8.042, 10.197, 18.116], [6.646, 6.797, 21.982], [5.178, 10.294, 23.367], [1.395, 10.296, 21.981], [3.921, 10.292, 21.786], [2.809, 6.472, 18.015], [9.171, 6.797, 21.783], [5.474, 10.133, 17.785], [2.514, 8.547, 22.269], [2.507, 1.546, 22.27], [10.425, 1.784, 12.457], [2.731, 5.003, 20.117], [1.397, 6.797, 21.975], [7.979, 8.526, 20.154], [10.422, 3.294, 23.369], [2.308, 4.51, 16.179], [7.763, 8.546, 22.27], [1.078, 8.544, 23.792], [5.266, 5.059, 19.838], [6.836, 3.52, 15.015], [1.647, 1.711, 10.52], [3.786, 3.766, 16.523], [2.894, 0.292, 17.95], [0.299, 3.246, 18.167], [8.138, 1.639, 11.755], [6.635, 1.457, 16.222], [2.891, 3.285, 18.204], [2.116, 9.881, 16.577], [1.919, 6.83, 15.837], [8.042, 1.502, 20.072], [5.322, 8.609, 19.899], [4.909, 4.87, 15.985], [5.364, 6.583, 14.37], [0.783, 10.47, 13.4], [5.676, 6.842, 18.085], [6.676, 8.527, 13.903], [9.644, 9.622, 16.219], [5.312, 1.473, 19.687]]}, "structure_after_r2SCAN": {"cell_angstrom": [10.5, 10.5, 29.0], "elements": "Si O Si O O O O O O Si O O Si O O O Si O O O Si O O O Si O O O O O Si O Si Si Si Si Si Si O O O O O Si Si O O O Si O O Si O Si Si O O Si O Si O O O O Si O O O O O Si O O Hf O O O O O O O O Hf Hf O Hf O O Hf O O O O O O O O O Hf Hf Hf Hf Hf Hf Hf O Hf O O O O O Hf Hf Hf Hf O O O Hf O O O Hf O O O Hf O O O O O Hf Hf O O O O Hf O Hf O O Ca O V O O Ca O O V Ca O O O Ca Ca O O Ca O", "tags": "0010100110000100011111110000010100001110001101101101011001100100011011102112212211121121212121122212121112211112112122112222112222121221121212211111111111111111111", "positions_angstrom": [[4.132, 8.754, 5.906], [2.688, 8.373, 5.204], [8.257, 6.677, 16.78], [7.721, 10.191, 6.267], [7.578, 7.25, 18.245], [3.812, 10.216, 6.513], [1.936, 1.716, 6.024], [4.148, 2.643, 10.263], [2.209, 8.982, 12.112], [5.612, 3.394, 6.617], [0.353, 2.418, 8.114], [10.269, 0.332, 6.62], [8.254, 7.881, 8.441], [6.748, 2.004, 10.228], [8.756, 3.938, 7.876], [3.432, 5.638, 8.324], [9.342, 2.672, 8.707], [3.522, 0.057, 10.453], [1.718, 6.399, 12.389], [8.677, 8.273, 12.31], [3.422, 9.076, 11.012], [5.911, 4.423, 10.793], [9.768, 6.178, 17.205], [1.377, 6.165, 9.81], [0.407, 1.832, 6.575], [3.043, 1.366, 8.293], [9.001, 9.326, 8.424], [4.945, 4.82, 6.194], [0.233, 7.231, 5.525], [3.201, 7.433, 14.257], [9.237, 6.753, 5.964], [3.33, 7.938, 9.881], [8.638, 3.799, 6.249], [2.546, 6.866, 8.949], [3.883, 5.871, 6.769], [1.753, 7.31, 6.051], [0.847, 5.688, 11.253], [5.534, 9.699, 13.004], [4.731, 0.18, 13.99], [9.83, 2.774, 5.748], [2.514, 5.866, 5.874], [5.71, 3.415, 8.222], [1.004, 4.111, 11.514], [7.869, 9.251, 13.289], [7.04, 8.724, 6.048], [9.588, 2.83, 10.288], [8.191, 7.917, 15.81], [8.46, 1.379, 8.229], [5.682, 3.089, 9.842], [0.528, 0.68, 15.676], [4.424, 7.41, 6.794], [8.43, 6.922, 11.416], [5.634, 8.903, 5.243], [6.451, 4.691, 12.304], [0.465, 2.624, 11.223], [9.16, 6.843, 7.587], [8.917, 5.226, 5.536], [3.098, 1.512, 9.875], [7.981, 7.378, 9.931], [3.354, 1.25, 6.725], [6.888, 8.104, 7.569], [9.788, 6.081, 11.354], [7.098, 3.296, 5.952], [4.581, 2.198, 6.213], [8.854, 0.055, 7.379], [6.915, 10.314, 12.363], [4.753, 8.832, 11.915], [1.863, 7.658, 7.671], [7.357, 3.517, 12.985], [7.295, 6.102, 12.171], [2.008, 7.749, 13.231], [8.114, 7.74, 5.301], [8.331, 1.804, 23.871], [5.987, 8.799, 18.625], [7.085, 5.541, 16.494], [5.522, 1.802, 23.921], [8.332, 5.307, 23.869], [0.451, 8.829, 16.948], [0.592, 3.553, 22.11], [3.087, 8.803, 23.872], [3.236, 2.346, 15.85], [7.211, 3.48, 18.303], [0.736, 5.218, 18.434], [9.626, 10.551, 23.498], [-0.725, 1.862, 20.277], [3.456, 3.524, 19.862], [3.082, 1.809, 23.867], [4.681, 3.571, 18.102], [6.959, 1.804, 22.398], [0.75, 8.248, 14.087], [3.123, 7.052, 21.912], [5.396, 4.977, 13.495], [8.338, 8.805, 23.872], [7.196, 5.304, 20.153], [2.1, 8.809, 20.246], [3.079, 5.307, 23.873], [5.521, 5.302, 23.922], [3.117, 3.56, 21.912], [4.341, 0.682, 15.883], [4.376, 7.053, 23.498], [5.974, 5.248, 18.458], [1.71, 5.304, 22.396], [8.59, 3.59, 19.788], [8.744, 7.193, 19.928], [3.274, 7.067, 19.704], [5.842, 3.554, 22.108], [9.629, 7.053, 23.494], [-0.719, 5.453, 19.871], [-0.762, 8.823, 19.865], [2.016, 1.805, 20.317], [-0.601, 0.491, 18.156], [8.368, 3.552, 21.914], [0.615, 1.895, 18.797], [6.063, 1.743, 18.436], [6.959, 5.304, 22.398], [3.255, 10.461, 19.796], [8.371, 10.552, 21.914], [0.272, 5.304, 23.919], [2.847, 9.723, 15.933], [8.718, 10.562, 19.789], [0.272, 1.802, 23.925], [5.528, 8.805, 23.924], [5.845, 10.552, 22.106], [4.371, 3.554, 23.496], [8.811, 10.21, 14.114], [7.304, 10.45, 18.244], [5.847, 7.055, 22.111], [4.379, 10.552, 23.496], [0.595, 10.554, 22.11], [3.122, 10.55, 21.915], [2.09, 6.725, 18.144], [8.372, 7.055, 21.912], [4.772, 10.397, 17.824], [1.714, 8.805, 22.398], [1.708, 1.804, 22.399], [10.387, 1.77, 12.43], [1.949, 5.24, 20.235], [0.598, 7.055, 22.104], [7.187, 8.774, 20.277], [9.622, 3.552, 23.498], [1.72, 4.742, 16.28], [6.963, 8.804, 22.399], [0.278, 8.802, 23.921], [4.49, 5.308, 19.921], [6.471, 3.695, 15.084], [1.642, 1.797, 10.501], [3.154, 3.909, 16.627], [2.091, 0.491, 18.158], [-0.465, 3.5, 18.291], [8.078, 1.774, 11.871], [5.987, 1.723, 16.324], [2.139, 3.499, 18.307], [1.38, 10.17, 16.701], [1.462, 7.089, 15.904], [7.254, 1.775, 20.184], [4.541, 8.861, 19.957], [4.348, 4.912, 16.046], [5.213, 6.729, 14.716], [0.498, 10.419, 13.469], [4.971, 7.084, 18.151], [6.434, 8.629, 13.931], [8.912, 9.961, 16.341], [4.528, 1.689, 19.808]]}, "run_times": ["melt and quench of 2 cells with the learned potential PET-MAD, 64 runs (163 atoms): 2,409 to 5,309 s each on 4 vCPUs (AMD EPYC, Intel Xeon).", "r²SCAN relaxation, 127 runs (163 atoms): 123 to 1,104 s each on 16 vCPUs (AMD EPYC, Intel Xeon).", "HSE06 single point, 4 runs (163 atoms): 705 to 958 s each on 16 vCPUs (AMD EPYC, Intel Xeon)."]}